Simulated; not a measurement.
{"formula": "La2IrPd3Al4", "space_group": "P-4m2", "property": "optical response and colour of a metal", "method": {"name": "r²SCAN", "program": "dft", "known_error": "In our tests on 21 metals, its reflectance near 633 nm missed the measured one by 4 percentage points in the median, but by 19 to 28 in copper, TiN and AuAl₂, and in an earlier test by 38 in VN."}, "notes": ["The spectrum is that of independent particles, without local fields or spin–orbit coupling. The free electrons' damping isn't calculated, but taken as 0.1 eV. The transitions between bands are smeared by 0.1 eV, and their lifetimes, which would smooth peaks and dips, are left out.", "A reflectance is a flat surface's at normal incidence, and the colour is that of its mirror reflection in daylight. They and ε are means over polarisations. The film is free-standing and has that mean ε, and the sunlight is AM1.5G. The sphere is far smaller than the wavelength, and a value for a range is a mean over photon energy.", "r²SCAN misplaces the f levels of La, so the transitions from or to them are unreliable.", "The lowest plasmon is taken as the first energy at which ε₁ rises through zero with an ε₂ under 2, or under 5 if that zero is sharp. The strongest peak of energy loss can lie far higher. Over 8 eV ε₁ often grazes zero, so the plasmon can be many eV wide, and another zero could have counted. Its energy hasn't been tested against measurement."], "structure": {"cell": {"a": 4.354, "c": 10.252}, "sites": [["La", "2g", 0, 0.5, 0.2446], ["Ir", "1a", 0, 0, 0], ["Pd", "1b", 0.5, 0.5, 0], ["Pd", "2g", 0, 0.5, 0.6307], ["Al", "1c", 0.5, 0.5, 0.5], ["Al", "1d", 0, 0, 0.5], ["Al", "2g", 0, 0.5, 0.8796]], "relaxed_in": "r²SCAN", "starting_structure": "a calculated one from the Alexandria database"}, "values": {"unscreened_plasma_energy_of_free_electrons_eV": 4.05, "least_unscreened_plasma_energy_over_polarisations_eV": 2.74, "polarisation_of_plasmon_and_onset": "across c", "lowest_plasmon_eV": 13.21, "interband_onset_eV": null, "reflectance_percent": {"450 nm": 47, "550 nm": 61, "633 nm": 58, "650 nm": 58}, "permittivity_at_633_nm": {"ε1": -5.0, "ε2": 16}, "interband_ε2": {"0.5 eV": 79, "0.75 eV": 52, "1 eV": 42, "1.25 eV": 25, "1.5 eV": 18, "2 eV": 16, "3 eV": 7.1, "5 eV": 6.5}, "plasmonic_quality_−ε1/ε2_at_633_nm": 0.32, "colour_CIELAB": {"L*": 81, "a*": -4, "b*": 12, "C*": 12}, "sunlight_absorbed_by_an_opaque_piece_percent": 36, "daylight_through_a_10_nm_film_percent": 32, "width_of_hyperbolic_range_eV": 0.0, "absorption_of_a_small_sphere_in_water_um2_per_um3": {"400 to 700 nm": 26, "700 to 1350 nm": 5.4}, "mean_interband_ε2_from_800_to_2500_nm": 40}, "ground_state": {"method": "r²SCAN", "program": "dft", "energy_above_hull_meV_per_atom": 11, "magnetic_order": "none"}, "notes_on_the_results": {"notes": ["The free electrons' plasma energy is 4.05 eV (4.6 across c and 2.7 along c). The plasmon is given for light polarised across c, where the crystal conducts best. That polarisation's ε₁ first rises through zero at 3.30 eV, but with an ε₂ of 6.5 that is too damped to count as a plasmon. The lowest zero that is sharp, or has little loss, is the plasmon at 13.21 eV.", "Up to 8 eV, the mean ε₂ of the transitions between bands has a local peak of 8.7 at 3.6 eV. For light polarised across c, the ε₂ of the transitions between bands is already over 1 at 0.3 eV, the lowest energy that is looked at, so no onset is given. A clear window, in which it stays under 1 just above the plasmon, is looked for only where the plasmon lies under 5 eV.", "At 633 nm, depending on the polarisation, it reflects 56% across c and 63% along c, a contrast of 7 points.", "The absorption of a small sphere of it in water has no strong, clear peak between 0.5 and 5 eV, but rises to 73 μm² per μm³ by 5 eV. The sphere's plasmon needs ε₁ near −3.5 and a small ε₂.", "From 5.55 eV to 6.30 eV, ε₁ is negative for one polarisation and positive for another, and that is the widest of several such stretches. But to count as hyperbolic it has to be larger in size than ε₂ in both, and no such range is 0.05 eV wide. Within that stretch it comes nearest at 6.00 eV, where ε is 0.79 + 5.5i across c and −2.0 + 5.7i along c."]}, "run_times": {"this_property": ["r²SCAN single point with independent-particle optics (10 atoms, 294 k-points, 101 empty bands, k·p interpolation between the k-points): 35 min on 4 vCPUs (AMD EPYC)."]}}